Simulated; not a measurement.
{"formula": "Sr2YAg5S6", "space_group": "C2/m", "property": "refractive index and optical absorption", "method": {"name": "r²SCAN by independent particles, moved to HSE06's gap, without excitons, local fields, phonons or spin–orbit coupling", "program": "dft", "known_error": "In our tests on 54 crystals with direct gaps over 1.2 eV, it missed the refractive index measured below the gap by 3% on average, while Abbe numbers were about a quarter too high, and absorption near the edge was often only half the measured."}, "notes": ["The onsets share the error of HSE06's gap. In our tests on 80 compounds of Cu or Ag, HSE06 missed the measured gap by 0.35 eV on average, and was usually too narrow.", "Coordinates of k are in the reciprocal axes of the conventional cell.", "The remaining notes are on the crystal's structure and ground state.", "r²SCAN puts Cu's and Ag's filled d levels too high, so such a compound's gap is typically 0.6 to 1.1 eV too narrow, and can close."], "values": {"refractive_index_at_long_wavelengths": 2.5, "electronic_permittivity": 6.26, "refractive_index_at_589_nm": 2.7, "refractive_index_at_589_nm_by_polarisation": {"along b": 2.6, "at 36° from c": 2.74, "at 29° from a": 2.76}, "birefringence_at_long_wavelengths": 0.128, "birefringence_at_589_nm": 0.163, "abbe_number": null, "onset_of_direct_absorption_at_1_per_μm_eV": 2.37, "onset_above_band_gap_eV": 0.08, "onset_of_direct_absorption_at_10_per_μm_eV": 3.19, "direct_absorption_at_589_nm_per_μm": 0, "efficiency_of_an_ideal_solar_cell_0.5_μm_thick_by_direct_absorption_percent": 13.5}, "structure": {"cell": {"a": 13.724, "b": 4.048, "c": 11.226, "beta": 96.6}, "sites": [["Ag", "2a", 0, 0, 0], ["Ag", "4i", 0.0122, 0, 0.2509], ["Ag", "4i", 0.3479, 0, 0.0415], ["Sr", "4i", 0.2568, 0, 0.6953], ["Y", "2d", 0, 0.5, 0.5], ["S", "4i", 0.1289, 0, 0.4504], ["S", "4i", 0.1579, 0, 0.1135], ["S", "4i", 0.3998, 0, 0.271]], "relaxed_in": "r²SCAN", "starting_structure": "a calculated one, made by putting other elements into a structure from the Materials Project or the Crystallography Open Database and relaxing it with the learned potential PET-OMat"}, "ground_state": {"method": "r²SCAN", "program": "dft", "energy_above_hull_meV_per_atom": 0, "magnetic_order": "none"}, "notes_on_the_results": {"notes": ["Every transition is moved up by 0.57 eV, which makes the least direct gap 2.30 eV, as in HSE06. That is also its band gap, to within 0.02 eV.", "The transition across r²SCAN's least direct gap, at the zone-boundary point k = (1, 0, −0.5), is weak: its Kane energy 2|p|²/m is 0.81 eV, as a mean over polarisations. The first transition at that point whose mean Kane energy is 1 eV or more lies 0.98 eV higher.", "Some polarisation reaches 1 per μm at 2.32 eV, and at 2.83 eV all of them do, a spread of 0.52 eV. The first polarisation lies at 31° from a and the last at 41° from a, 72° apart.", "Up to 9 eV, the mean ε₂, smoothed, has peaks of 8.2 at 5.0 eV and 7.4 at 7.2 eV.", "The mean index rises by 0.1860 from 656 to 486 nm, for an Abbe number of 9.2, which doesn't count, since the crystal absorbs at or near those wavelengths.", "Sunlight (AM1.5G) offers 9.1 mA/cm² above the band gap of 2.29 eV, of which a film 500 nm thick on a mirror, with no reflection at its front, absorbs 7.4. With only the radiative loss of a perfect absorber with that gap, a film's efficiency would be 13.5%."]}, "run_times": {"this_property": ["HSE06 single point with band energies (14 atoms, 36 k-points, bands at 4 k-points): 35 s on 16 vCPUs (AMD EPYC).", "r²SCAN single point with independent-particle optics, 2 runs (14 atoms, 60 k-points): 24 s (1 k-point for the optics, 39 empty bands) and 8.6 min (74 empty bands) on 4 vCPUs (AMD EPYC).", "Together these used 45 vCPU-minutes."]}}